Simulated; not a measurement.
{"formula": "Cu2MnS3", "space_group": "C2/m", "property": "orbital make-up of the electronic states", "method": {"name": "r²SCAN, with Löwdin's projections of the states", "program": "our DFT code", "known_error": "In our tests on 61 crystals, our DFT code and VASP agreed within 0.05 eV on a centre and 1 point on a share nine times in ten, but another choice of orbitals often changes a share by 10 to 60% of itself, and typically moves a centre by 0.1 eV, or by 0.3 for an early metal's d and 0.7 for a metal's p."}, "notes": ["Our DFT code projects the states on free atoms' orbitals, made orthogonal by Löwdin's method, and our own script averages over energy, so counts and shares are approximate.", "A shell's centre is the mean energy of the middle 80% of its filled states, over all its element's atoms, and its marks are the means around their 10% and 90% points. Its count includes its share of the bonds, so a formally empty shell has one too.", "Energies are from the Fermi level, and states are counted down to −12 eV, or −17 for S 3p. A shell may have gaps between its marks, so its centre is a mean and needn't be a level. Weight in a distant band can pull a mark far out, and the centre too.", "Densities of states are of both spins, and are converged to about 5%, except beside narrow peaks and in dips. Those at the Fermi level are averaged over about 0.1 eV, so beside a steep edge they take in its tail.", "The rest of the states lies in shells that aren't named, such as most elements' outer s, or in no orbital, as between the atoms. Most metals' empty p shells aren't projected on, so their neighbours' counts and shares take in part of that weight.", "The remaining notes are on the crystal's structure and ground state.", "Without a U, r²SCAN can turn an insulating sulfide or selenide with moments into a metal, as r²SCAN did GaV₄S₈ in our tests, though most such metals had no gap in HSE06 either.", "r²SCAN can give a metal moments that are too large, or that the real one lacks, and can choose the wrong order."], "caution": "The crystal's structure or ground state is in some doubt; see the notes after the results.", "values": {"filled_shells": {"Cu 3d": {"electrons_per_atom": 9.6, "centre_eV": -2.72, "lower_mark_eV": -4.5, "upper_mark_eV": -1.2}, "Mn 3d": {"electrons_per_atom": 5.3, "centre_eV": -3.36, "lower_mark_eV": -5.1, "upper_mark_eV": -1.4}, "S 3p": {"electrons_per_atom": 4.8, "centre_eV": -3.73, "lower_mark_eV": -5.9, "upper_mark_eV": -0.7}}, "states_at_the_fermi_level_per_eV_per_atom": 0.41, "mean_states_per_eV_per_atom_in_ranges_from_the_fermi_level": {"−1.5 to 0 eV": 0.7, "−0.3 to 0 eV": 0.5, "0 to 0.3 eV": 0.39, "0 to 1.5 eV": 0.25}, "shares_at_the_fermi_level_percent": {"S 3p": 57, "Cu 3d": 28, "Mn 3d": 10, "the rest": 4}, "states_at_the_fermi_level_per_eV_per_atom_of_its_element": {"Cu 3d": 0.35, "Mn 3d": 0.25, "S 3p": 0.47}}, "structure": {"cell": {"a": 17.867, "b": 3.674, "c": 6.246, "beta": 92.62}, "sites": [["Cu", "4i", 0.0356, 0, 0.1824], ["Cu", "4i", 0.2925, 0, 0.5671], ["Mn", "4i", 0.3479, 0, 0.9716], ["S", "4i", 0.0914, 0, 0.8511], ["S", "4i", 0.2456, 0, 0.2199], ["S", "4i", 0.4161, 0, 0.658]], "relaxed_in": "r²SCAN", "starting_structure": "a calculated one from the Alexandria database"}, "ground_state": {"method": "r²SCAN", "program": "our DFT code", "energy_above_hull_meV_per_atom": 70, "magnetic_order": "ferromagnetic"}, "notes_on_the_results": {"notes": ["Within 1.5 eV of the Fermi level the density of states, per eV and atom and averaged over about 0.1 eV, is highest (0.93) at −0.95 eV. Within 1.5 eV of the Fermi level it is lowest (0.065) at +1.20 eV.", "The remaining notes are on the crystal's structure and ground state.", "Another structure of this formula, one from Alexandria in space group Fdd2, lies 54 meV per atom below the crystal."]}, "run_times": {"this_property": ["Our DFT code, r²SCAN single point with density of states (12 atoms, 600 k-points, 3,564-point k-mesh for the density of states, spin-polarised): 6.8 min on 16 vCPUs (Intel Xeon)."]}}